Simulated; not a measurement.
{"formula": "IrS2", "space_group": "Pnma", "property": "relaxed structure and ground state", "method": {"name": "AM05", "program": "VASP 6.6.1", "in_general": "The crystal is relaxed with density functional theory in VASP, a plane-wave PAW code, using AM05, a GGA functional, with spin. DFT starts from a learned potential's guess (PET-MAD or PET-OMat) where that lies near the starting structure, and from the starting structure too where the guess goes far. A few collinear magnetic orders are tried wherever a moment survives, and the relaxation keeps the starting symmetry unless such an order lowers it. All this is at 0 K, for perfectly ordered crystals, without zero-point energy, spin–orbit coupling, a Hubbard U or long-range dispersion forces. VASP gives the energies, forces and stresses, and our own optimiser moves the atoms and the cell, with the stress corrected for the finite cutoff."}, "structure": {"cell": {"a": 19.712, "b": 3.572, "c": 5.6}, "sites": [["Ir", "4c", 0.0778, 0.25, 0.0733], ["Ir", "4c", 0.3039, 0.25, 0.0615], ["S", "4c", 0.1235, 0.25, 0.4553], ["S", "4c", 0.263, 0.25, 0.6808], ["S", "4c", 0.359, 0.25, 0.4382], ["S", "4c", 0.491, 0.25, 0.7223]], "relaxed_in": "AM05", "starting_structure": "a measured one from the Crystallography Open Database", "before_relaxation": {"space_group": "Pnma", "cell": {"a": 19.791, "b": 3.567, "c": 5.624}, "sites": [["Ir", "4c", 0.0769, 0.25, 0.076], ["Ir", "4c", 0.3038, 0.25, 0.0599], ["S", "4c", 0.1247, 0.25, 0.4531], ["S", "4c", 0.2631, 0.25, 0.672], ["S", "4c", 0.3585, 0.25, 0.4388], ["S", "4c", 0.4908, 0.25, 0.727]]}}, "values": {"volume_Å3_per_atom": 16.43, "density_g_per_cm3": 8.64, "band_gap_eV": 0.53, "least_direct_gap_eV": 0.65, "magnetic_order": "none"}, "measured": ["Measured at an unlisted temperature: a = 19.791 Å, b = 3.567 Å and c = 5.624 Å (Jobic et al., Journal of Solid State Chemistry 89, 315, 1990; COD 1538595). The relaxed volume is 0.7% smaller. In the measured cell, the relaxed fractional coordinates put every atom within 0.05 Å of its measured place."], "notes_on_the_results": {"notes": ["Relaxed IrS₂: space group Pnma, 24 atoms in the primitive cell, 16.43 Å³ per atom, 8.64 g/cm³", "Neighbours: Ir1 has 6 S at 2.31 to 2.39 Å [IrS₆ octahedron, angles 81 to 102°]. Ir2 has 6 S (1 at 2.28, 2 at 2.32 and 3 at 2.37 Å) [IrS₆ octahedron, angles 80 to 101°]. S1 has 3 Ir (1 at 2.32 and 2 at 2.37 Å). S2 has 3 Ir (1 at 2.28 and 2 at 2.32 Å) and 1 S at 2.33 Å. S3 has 3 Ir (2 at 2.31 and 1 at 2.37 Å) and 1 S at 2.33 Å. S4 has 3 Ir (1 at 2.38 and 2 at 2.39 Å). The shortest Ir–Ir distance is 3.57 Å.", "Elemental S couldn't be calculated in AM05, so there is no formation energy.", "Magnetism: no moments survive from a start with parallel spins.", "Band gap (AM05): 0.53 eV, indirect, from a point near k = (0.08, 0.15, 0.15) to a point near k = (0, 0, 0.14). At their nearest, the two edges' k-points lie 0.27 Å⁻¹ apart. The least direct gap is 0.65 eV, at a point near k = (0, 0, 0.11). Here k is in the reciprocal axes of the conventional cell."]}, "run_times": {"this_calculation": ["VASP, AM05 single point, 3 runs (24 atoms): from 64 s (48 k-points) to 16 min (18 k-points, spin-polarised, light settings) on 32 vCPUs (Intel Xeon), summing to 19 min.", "The learned potential PET-OMat, finite-difference Hessian to precondition DFT's relaxation (24 atoms): 9 s on 4 vCPUs (AMD EPYC).", "VASP, AM05 relaxation (24 atoms, 24 k-points, 4 steps): 2.5 min on 32 vCPUs (Intel Xeon).", "VASP, AM05 single point with band energies (24 atoms, 48 k-points, bands at 121 k-points): 4.0 min on 32 vCPUs (Intel Xeon).", "Together these used 13 vCPU-hours."]}}